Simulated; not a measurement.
{"formula": "C12H16Br2", "space_group": "P2_1/c", "property": "refractive index and optical absorption", "method": {"name": "r²SCAN+rVV10 by independent particles, moved to HSE06's gap, without excitons, local fields, phonons or spin–orbit coupling", "program": "dft", "known_error": "In our tests on three crystals of molecules or rare-gas atoms the refractive index was 6 to 9% too high, partly because their relaxed cells are denser than the measured ones."}, "notes": ["Local fields, which are strong in a molecule or a molecular ion, would lower the index most along its bonds, and can halve the birefringence.", "The onsets rest on HSE06's gap, which is too narrow in such crystals, and leave out excitons, which lower a real edge and so take back much of that error, or reverse it. In our two tests, that gap lay 0.3 and 0.4 eV above the measured edge of absorption.", "Coordinates of k are in the reciprocal axes of the conventional cell.", "The remaining notes are on the crystal's structure and ground state.", "In a crystal of molecules, the gap in r²SCAN+rVV10 was typically 35 to 45% narrower than by G₀W₀ in our tests."], "values": {"refractive_index_at_long_wavelengths": 1.84, "electronic_permittivity": 3.37, "refractive_index_at_589_nm": 1.89, "refractive_index_at_589_nm_by_polarisation": {"along b": 1.75, "at 39° from a": 1.86, "at 43° from c": 2.06}, "birefringence_at_long_wavelengths": 0.255, "birefringence_at_589_nm": 0.311, "abbe_number": 18, "onset_of_direct_absorption_at_1_per_μm_eV": 3.95, "onset_above_band_gap_eV": 0.35, "onset_of_direct_absorption_at_10_per_μm_eV": 4.18, "direct_absorption_at_589_nm_per_μm": 0, "efficiency_of_an_ideal_solar_cell_0.5_μm_thick_by_direct_absorption_percent": 0.0}, "structure": {"cell": {"a": 7.889, "b": 4.267, "c": 16.49, "beta": 94.16}, "sites": [["C", "4e", 0.0549, 0.0469, 0.4212], ["C", "4e", 0.0959, 0.6848, 0.0552], ["C", "4e", 0.1046, 0.0897, 0.3355], ["C", "4e", 0.1537, 0.6338, 0.9776], ["C", "4e", 0.1935, 0.6027, 0.6124], ["C", "4e", 0.3216, 0.73, 0.4579], ["H", "4e", -0.0077, 0.0927, 0.2928], ["H", "4e", 0.1172, 0.4897, 0.656], ["H", "4e", 0.1867, 0.5984, 0.8171], ["H", "4e", 0.1736, 0.3091, 0.3273], ["H", "4e", 0.267, 0.0725, 0.0828], ["H", "4e", 0.3123, 0.4779, 0.4458], ["H", "4e", 0.3719, 0.6598, 0.9052], ["H", "4e", 0.416, 0.7605, 0.509], ["Br", "4e", 0.3696, 0.6641, 0.1832]], "relaxed_in": "r²SCAN+rVV10", "starting_structure": "a measured one from the Crystallography Open Database"}, "ground_state": {"method": "r²SCAN+rVV10", "program": "dft", "energy_above_hull_meV_per_atom": 72, "magnetic_order": "none"}, "notes_on_the_results": {"notes": ["Every transition is moved up by 0.75 eV, which makes the least direct gap 3.95 eV, as in HSE06. The band gap in HSE06 is 3.60 eV, and without phonons nothing is absorbed between the two.", "The transition across r²SCAN+rVV10's least direct gap, at the zone-boundary point k = (0.5, 0, 0), is allowed: its Kane energy 2|p|²/m is 1.22 eV, as a mean over polarisations.", "Some polarisation reaches 1 per μm at 3.95 eV, and at 4.15 eV all of them do, a spread of 0.19 eV. The first polarisation lies at 22° from a and the last at 9° from c, 81° apart.", "Up to 11 eV, the mean ε₂, smoothed by 0.1 eV, has peaks of 5.2 at 4.4 eV, 4.1 at 5.7 eV and 2.4 at 6.8 eV.", "The remaining notes are on the crystal's structure and ground state.", "Its volume ends 6% smaller than in the measured structure from which it began. The calculation leaves out thermal and zero-point expansion."]}, "run_times": {"this_property": ["HSE06 single point with band energies (60 atoms, 18 k-points, bands at 7 k-points): 45 s on 16 vCPUs (Intel Xeon).", "r²SCAN+rVV10 single point with independent-particle optics (60 atoms, 36 k-points, 18-point k-mesh for the optics, 217 bands, k·p interpolation between the k-points): 54 s on 16 vCPUs (Intel Xeon).", "r²SCAN+rVV10 single point with independent-particle optics (60 atoms, 36 k-points, 1 k-point for the optics, 83 empty bands): 32 s on 16 vCPUs (Intel Xeon).", "Together these used 35 vCPU-minutes."]}}